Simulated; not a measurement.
{"formula": "Cs2HgSn3Se8", "space_group": "P2_12_12_1", "property": "an insulator's band gap by Slater's half-occupation idea, a semilocal stand-in for GW", "method": {"name": "the DFT-1/2 method, starting from the crystal as relaxed in r²SCAN+rVV10", "program": "VASP 6.6.1; Quantum ESPRESSO 7.5 for the free atoms' tabulated potentials", "run_in": "PBEsol-1/2", "in_general": "Ferreira, Marques and Teles's method (2008) adds to PBEsol the change in an atom's potential on losing half an electron, cut off to give the widest gap. It is self-consistent, without spin–orbit coupling. Against Tran and Blaha's measured gaps (2017), ours average 0.3 eV too wide for 32 semiconductors (at worst 1.0), and too narrow for five wide-gap oxides (0.5), seven wide-gap halides (1.0), and copper(I) oxide and halides (0.9). Quantum ESPRESSO's atomic code gives that change in the potential, and VASP the levels. Our own scripts trim the change, add it to the PAW data, choose the shells and radii, and find the band edges.", "caveats": ["Its base functional and its rule for d shells were kept here partly because the alternatives overshot measured gaps further, and this crystal may have been among those compared."]}, "caution": "Some of these results are doubtful; see the notes after them.", "structure": {"cell": {"a": 7.962, "b": 12.639, "c": 18.569}, "sites": [["Cs", "4a", 0.2394, 0.1851, 0.1577], ["Cs", "4a", 0.2493, 0.119, 0.5487], ["Hg", "4a", 0.016, 0.9972, 0.3464], ["Sn", "4a", 0.0091, 0.4787, 0.6537], ["Sn", "4a", 0.2329, 0.4245, 0.9843], ["Sn", "4a", 0.2396, 0.4425, 0.3237], ["Se", "4a", 0.0068, 0.117, 0.9494], ["Se", "4a", 0.0144, 0.1077, 0.7379], ["Se", "4a", 0.0263, 0.8744, 0.2286], ["Se", "4a", 0.0357, 0.8666, 0.4594], ["Se", "4a", 0.2359, 0.6347, 0.1593], ["Se", "4a", 0.2347, 0.6236, 0.955], ["Se", "4a", 0.2393, 0.8584, 0.8509], ["Se", "4a", 0.2428, 0.6419, 0.354]], "relaxed_in": "r²SCAN+rVV10", "starting_structure": "a measured one from the Crystallography Open Database"}, "values": {"band_gap_in_PBEsol-1/2_in_eV": 1.69, "excess_of_the_least_direct_gap_over_the_band_gap_in_PBEsol-1/2_in_eV": 0}, "notes_on_the_results": {"notes": ["Band gap in PBEsol-1/2, by VASP, on the structure that r²SCAN+rVV10 gave: 1.69 eV, direct, at Γ.", "In plain PBEsol, the valence top's projection on the atoms' orbitals is 84% Se p. Half an electron was taken from Se 4p.", "The radius was scanned on a coarser k-mesh, where plain PBEsol gives a gap of 1.00 eV. With Se 4p's potential cut off at 1.66, 1.94 and 2.27 Å, the gap is 1.53, 1.68 and 1.61 eV, so 2.00 Å was taken, at the peak of a curve through those.", "With the correction, Hg 5d holds 13% of the top on that mesh, short of the quarter from which a shell is corrected. Correcting it too would give 1.80 eV there, in place of 1.69. That threshold is only a convention, and a like crystal may fall on its other side.", "With the correction, the projection is 78% Se p and 13% Hg d at the valence top, and 43% Se p, 36% Sn s and 13% Se s at the conduction bottom. Both edges have much Se p in them. The correction lowers all of a shell's orbitals alike, so the method is unreliable for such a gap.", "Band gap in r²SCAN+rVV10 itself, by our DFT code in the ground state: 1.40 eV, direct, at Γ."], "on_the_method": {"caveats": ["With the correction, the projection is 78% Se p and 13% Hg d at the valence top, and 43% Se p, 36% Sn s and 13% Se s at the conduction bottom. Both edges have much Se p in them. The correction lowers all of a shell's orbitals alike, so the method is unreliable for such a gap."]}}, "run_times": {"this_calculation": ["VASP, PBEsol-1/2 ground state and band-edge search, with the coarser runs that choose the correction (56 atoms, 6 k-points): 97 min on 60 vCPUs (Intel Xeon)."]}}